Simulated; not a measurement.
{"formula": "Ga5P3Se3", "space_group": "Pmm2", "property": "elastic stiffness", "method": {"name": "r²SCAN, from the stresses under strains of about 1% with the atoms relaxed, at 0 K", "program": "dft", "known_error": "In our tests of r²SCAN on semiconductors and insulators without moments, the bulk modulus was typically 6% from the measured one (167 crystals), and the shear modulus 4%, mostly too high (57)."}, "notes": ["The constants are the independent ones, in Voigt's notation, with x along a and y in the plane of a and b.", "The first three moduli are a polycrystal's, as Hill's means of Reuss's and Voigt's bounds, and they give the sound speeds and the Debye temperature. The hydrostatic bulk modulus is a single crystal's, in the limit of zero pressure. The minimum conductivity is Cahill's estimate of what vibrations alone would carry in the same solid fully disordered, at high temperature, and isn't the crystal's.", "An elastically stable crystal can still have unstable vibrations."], "values": {"bulk_modulus_GPa": 59.6, "shear_modulus_GPa": 36.9, "young_modulus_GPa": 91.7, "poisson_ratio": 0.24, "elastically_stable": true, "elastic_constants_GPa": {"C11": 135, "C12": 14.5, "C13": 39.4, "C22": 123, "C23": 38.1, "C33": 95.0, "C44": 42.1, "C55": 50.9, "C66": 19.0}, "density_g_per_cm3": 4.58, "hydrostatic_bulk_modulus_GPa": 59.5, "bulk_modulus_bounds_GPa": [59.5, 59.7], "shear_modulus_bounds_GPa": [33.9, 39.8], "universal_anisotropy_index": 0.87, "bulk_over_shear_modulus": 1.62, "young_moduli_along_x_y_z_GPa": [118, 108, 74.1], "linear_compressibilities_along_x_y_z_per_TPa": [5.01, 5.59, 6.2], "longitudinal_sound_speed_km_per_s": 4.87, "transverse_sound_speed_km_per_s": 2.84, "mean_sound_speed_km_per_s": 3.15, "debye_temperature_K": 333, "minimum_lattice_thermal_conductivity_W_per_m_K": 0.74}, "structure": {"cell": {"a": 3.86, "b": 11.578, "c": 5.509}, "sites": [["Ga", "1a", 0, 0, 0], ["Ga", "2g", 0, 0.3365, 0.0084], ["Ga", "2h", 0.5, 0.1632, 0.4969], ["P", "1c", 0.5, 0, 0.7516], ["P", "2g", 0, 0.1667, 0.2493], ["Se", "1b", 0, 0.5, 0.2591], ["Se", "2h", 0.5, 0.3412, 0.7306]], "relaxed_in": "r²SCAN", "starting_structure": "a calculated one, made by putting other elements into a structure from the Materials Project or the Crystallography Open Database and relaxing it with the learned potential PET-OMat"}, "ground_state": {"method": "r²SCAN", "program": "dft", "energy_above_hull_meV_per_atom": 6, "magnetic_order": "none"}, "notes_on_the_results": {"notes": ["The remaining notes are on the crystal's structure and ground state.", "At its size, the gap in r²SCAN is typically 20 to 40% too narrow, by our tests, and can be under half the real one."]}, "run_times": {"this_property": ["r²SCAN relaxation in a fixed cell for the elastic constants, 6 runs (11 atoms, 72 k-points, 5 steps): 16 to 24 s each on 16 vCPUs (AMD EPYC), summing to 2.0 min.", "r²SCAN relaxation in a fixed cell for the elastic constants (11 atoms, 72 k-points, 3 steps): 26 s on 4 vCPUs (AMD EPYC).", "Together these used 33 vCPU-minutes."]}}